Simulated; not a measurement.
{"formula": "YSc6Se8", "space_group": "Fm-3m", "property": "Bader charges", "method": {"name": "r²SCAN, with Bader's analysis of the density", "program": "our DFT code", "known_error": "In our tests on over 100 crystals, our DFT code's and VASP's mean charges of an element differed by 0.01 e in the median, and by about 0.3 e at most, in perchlorates, where our DFT code's match a calculation with all the electrons."}, "notes": ["Sites are numbered by element in the order of the structure's list, and are given only where an element's atoms differ by 0.05 e or more.", "A Bader charge is not an oxidation state: in a salt it's usually smaller, and in an alloy it also counts how the atoms share the space.", "Our own script averages the atoms' charges, and gives any maximum of the density on a bond between two like atoms of a non-metal or metalloid to those atoms.", "Electrons between the atoms, as in an electride, count as an atom's unless the density has a maximum there."], "structure": {"cell": {"a": 10.938}, "sites": [["Y", "4a", 0, 0, 0], ["Sc", "24d", 0, 0.25, 0.25], ["Se", "8c", 0.25, 0.25, 0.25], ["Se", "24e", 0.259, 0, 0]], "relaxed_in": "r²SCAN", "starting_structure": "a calculated one from the Alexandria database"}, "values": {"mean_charges_e": {"Y": 1.81, "Sc": 1.64, "Se": -1.45}, "charges_of_unlike_sites_e": {"Se1": -1.56, "Se2": -1.42}, "mean_basin_volumes_Å3": {"Y": 14.7, "Sc": 11.5, "Se": 30.5}}, "ground_state": {"method": "r²SCAN", "program": "our DFT code", "energy_above_hull_meV_per_atom": 24, "magnetic_order": "none"}, "run_times": {"this_property": ["Our DFT code, r²SCAN single point with Bader charges (15 atoms, 7×7×7 k-mesh): 27 s on 4 vCPUs (AMD EPYC)."]}}